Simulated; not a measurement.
{"formula": "TaRuPd2", "space_group": "P4/mmm", "property": "electric field gradients and quadrupole couplings", "method": {"name": "r²SCAN", "program": "our DFT code", "known_error": "In our tests on 74 crystals, 83 quadrupole couplings of various elements lay typically 10% from the measured ones, and within 25% four times in five, though small ones can be far off."}, "notes": ["The gradients are for atoms at rest. Vzz is the tensor's principal value of largest size. A coupling is the size of eQVzz/h, for the isotope's tabulated quadrupole moment Q (Stone, IAEA, INDC(NDS)-0833, 2021).", "Spin–orbit coupling is left out, which can move the gradients at and beside Ta. In our tests it moved some heavy elements' by next to nothing, and Bi's in Bi₂Se₃ by over half.", "The gradient at Pd is what is left of large parts that cancel. In our repeats of gradients over 0.3 × 10²¹ V/m² that passed our other checks, our DFT code's and VASP's sizes differed by over a quarter at 3 of 36 sites of Pd and 12 of 55 of Pt."], "caution": "Some of these results are doubtful; see the notes after them.", "structure": {"cell": {"a": 3.828, "c": 4.065}, "sites": [["Ta", "1a", 0, 0, 0], ["Ru", "1c", 0.5, 0.5, 0], ["Pd", "2e", 0, 0.5, 0.5]], "relaxed_in": "r²SCAN", "starting_structure": "a calculated one, made by putting other elements into a structure from the Materials Project or the Crystallography Open Database and relaxing it with the learned potential PET-OMat"}, "values": {"sites": {"Ta": {"Vzz_1e21_V_per_m2": 3.11, "asymmetry": 0.0, "isotope": "181Ta", "quadrupole_coupling_size_MHz": 238, "highest_NQR_line_MHz": 51.0}, "Ru": {"Vzz_1e21_V_per_m2": -5.17, "asymmetry": 0.0, "isotope": "101Ru", "quadrupole_coupling_size_MHz": 57.5, "highest_NQR_line_MHz": 17.3}, "Pd": {"Vzz_1e21_V_per_m2": -4.17, "asymmetry": 0.36, "Vzz_axis": "at right angles to c", "isotope": "105Pd", "quadrupole_coupling_size_MHz": 66.5, "highest_NQR_line_MHz": 19.5}}}, "ground_state": {"method": "r²SCAN", "program": "our DFT code", "energy_above_hull_meV_per_atom": 57, "magnetic_order": "none"}, "notes_on_the_results": {"notes": ["By Löwdin's projections, Pd's d orbitals hold 9.17 electrons, and dxy + dx²−y² − (dxz + dyz)/2 − dz² is −0.05, with z along the axis of Vzz. These counts move charge from anions to cations, so they compare only between sites with like neighbours, and to about 0.03 electron. A positive imbalance makes Vzz more positive, but uneven p orbitals, which aren't counted, often outweigh it.", "At Ta and Ru, a coarser mesh of k-points may change the gradient by up to a quarter, or by 0.04 × 10²¹ V/m² where it is small."]}, "run_times": {"this_property": ["Our DFT code, r²SCAN single point with electric field gradients (4 atoms, 16,758 k-points): 13 s on 16 vCPUs (AMD EPYC).", "Our DFT code, r²SCAN single point with electric field gradients (4 atoms, 6,300 k-points): 24 s on 4 vCPUs (AMD EPYC).", "Our DFT code, r²SCAN single point (4 atoms, 3,528 k-points): 24 s on 4 vCPUs (Intel Xeon).", "Together these used 6.7 vCPU-minutes."]}}